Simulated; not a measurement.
{"formula": "Cs2LiTlCl6", "space_group": "Fm-3m", "property": "lattice thermal conductivity", "of": {"temperature_K": 300}, "method": {"name": "the phonons' Boltzmann equation with three-phonon, four-phonon and isotope scattering, and wave-like tunnelling between branches, on forces from r²SCAN+rVV10", "program": "The DFT code, phono3py 4.13 and FourPhonon 1.3, with our own scripts for the force constants", "known_error": "In our tests near 300 K, some in PBEsol, crystals that were too anharmonic for this method or had imaginary modes came out at 0.3 to 4 times the measured value."}, "notes": ["The crystal is taken as perfectly ordered, and any mixing of its elements on one kind of site, as in a solid solution, would usually lower the conductivity, and greatly if their masses differ widely.", "Wavevectors q are in the reciprocal axes of the conventional cell.", "The vibrations are calculated without spin–orbit coupling, which can shift them with such heavy atoms.", "The remaining notes are on the crystal's structure and ground state.", "The gap of a halide in r²SCAN+rVV10 is typically 25 to 35% too narrow, by our tests."], "caution": "Some of these results are doubtful; see the notes after them.", "values": {"conductivity_W_per_m_K": null}, "structure": {"cell": {"a": 10.329}, "sites": [["Cs", "8c", 0.25, 0.25, 0.25], ["Li", "4a", 0, 0, 0], ["Tl", "4b", 0.5, 0.5, 0.5], ["Cl", "24e", 0.2488, 0, 0]], "relaxed_in": "r²SCAN+rVV10", "starting_structure": "a calculated one from the Materials Project"}, "ground_state": {"method": "r²SCAN+rVV10", "program": "dft", "energy_above_hull_meV_per_atom": 0, "magnetic_order": "none"}, "notes_on_the_results": {"notes": ["The conductivity isn't settled, since at 300 K the calculated widths of its phonons are on average 17.4% of their frequencies, counting none as over 100%, and we trust this perturbation theory only up to 8%. Without four-phonon scattering, whose calculated rates are unsure once they are so high, the mean width would be 9.5%. The fitted force constants give no imaginary phonon.", "The solution itself came to 0.60 W/(m K), as a mean over directions. That and the figures below may be far off, and count as no values. In our tests, crystals that were too anharmonic mostly came out at 0.4 to 0.9 times their measured conductivities, but CuI at 4 times. The force constants were fitted to the forces in 52 randomly displaced supercells, with Born charges found by perturbation theory with r²SCAN.", "The heat capacity is 1.45 MJ/(m³ K). In displacements as large as classical thermal motion's, the cubic forces are 29% of the harmonic ones. The strongest bonds set that figure, which says little of a loosely held atom. Over all the modes, most of which carry little heat, the phonons' widths are on average 17.4% of their frequencies, and would be 9.5% without four-phonon scattering. Four-phonon collisions make 18% of the scattering of those that carry the heat.", "Half of the heat is carried by phonons below 36 cm⁻¹, and nine tenths below 111, in a spectrum that reaches 286. Half is carried by free paths of over 4.4 nm, in modes that hold 1.5% of the heat capacity. Half is carried by phonons that are faster than 1.7 km/s, and half by those that live longer than 2.8 ps. These medians follow whichever modes still carry the heat, so more scattering can raise them.", "By frequency, in steps of 25 cm⁻¹ from zero, the shares of the heat are 34, 34, 12, 7, 3, 2, 1, 0 and 2%, with 4% above 225. By branch, counted from the lowest at each wavevector, the first 6 carry 19, 25, 23, 1, 1 and 1%, and the other 24 together 29%.", "These are the 8 modes with the largest shares of the heat on this mesh of 729 wavevectors, each with its number of equivalent wavevectors, its frequency, speed and lifetime, and their joint share: branch 3 at q = (1/9, 1/9, 1/9), ×8, 21 cm⁻¹, 3.2 km/s, 11 ps, 9.2%; branch 2 at q = (2/9, 0, 0), ×6, 14 cm⁻¹, 1.9 km/s, 18 ps, 3.6%; branch 1 at q = (2/9, 0, 0), ×6, 14 cm⁻¹, 1.9 km/s, 18 ps, 3.6%; branch 3 at q = (1/3, 1/9, 1/9), ×24, 36 cm⁻¹, 2.6 km/s, 3.0 ps, 3.5%; branch 2 at q = (1/3, 1/9, 1/9), ×24, 22 cm⁻¹, 1.7 km/s, 6.3 ps, 3.2%; branch 3 at q = (2/9, 2/9, 0), ×12, 32 cm⁻¹, 2.8 km/s, 4.2 ps, 3.1%; branch 2 at q = (2/9, 2/9, 0), ×12, 20 cm⁻¹, 1.9 km/s, 8.8 ps, 2.9%; branch 3 at q = (2/9, 0, 0), ×6, 22 cm⁻¹, 2.9 km/s, 5.5 ps, 2.6%. The modes nearest Γ also stand for the longer waves that the mesh misses, so their shares, and those of the lowest frequencies, depend on the mesh. The four-phonon rates are sampled at random, so the lifetime and share of a mode that is scattered mostly that way can be far off.", "It would be 17% higher without four-phonon scattering, the same with one isotope of each element, and the same by relaxation times, which treat every collision as resisting the flow. Tunnelling between modes gives 37% of it, or 0.22 W/(m K), which is left out of the shares of the heat above. Our own correction for the longest sound waves, which phono3py's mesh samples poorly, gives 8% of the conductivity. In grains of 100 nm, whose walls scatter every phonon, it is 0.56 W/(m K), or 93% as much. That includes 0.22 W/(m K) of tunnelling, which was calculated again with the walls' scattering added to the modes' widths. Of the heat in those grains, tunnelling aside, half is carried below 37 cm⁻¹ and nine tenths below 120, and the lowest three branches carry 65%. Tunnelling isn't calculated again for the mean values without four-phonon scattering and with one isotope of each element, but is held at 0.22 W/(m K).", "By the fitted force constants, the lowest optical mode at Γ is 50 cm⁻¹, with 100% of its kinetic energy on Cl; and the lowest mode of the waves that double the cell, at L, is 38 cm⁻¹, moving the atoms mostly across the wavevector, with 46% of its kinetic energy on Cs, 28% on Tl and 27% on Cl. Under 40 cm⁻¹ the fit can be off by tens of cm⁻¹, and can hide a weak instability. A mode can be low because its atoms are heavy, so these shares needn't show which atom is held most loosely.", "At 300 K its phonons are strongly damped. Heat then also shifts their frequencies, which is left out, and can change the value by a third or more.", "A separate calculation of its harmonic spectrum, by frozen waves, found no imaginary mode at its own wavevectors."]}, "run_times": {"this_property": ["Drawing of randomly displaced supercells: 1 s on 4 vCPUs (AMD EPYC).", "r²SCAN+rVV10 single point, 30 runs: from 5 s (30 atoms, 4 k-points) to 11 s (50 atoms, 2 k-points) on 4 vCPUs (AMD EPYC), summing to 4.0 min.", "r²SCAN+rVV10 single point, 26 runs: from 4 s (30 atoms, 9 k-points) to 26 s (50 atoms, 4 k-points) on 16 vCPUs, summing to 3.9 min.", "r²SCAN DFPT permittivity and Born charges with their ground state (10 atoms, 4×4×4 k-mesh, further k-points of its own for the field's response): 10 s on 4 vCPUs (AMD EPYC).", "phono3py and FourPhonon, phonon Boltzmann transport with three-phonon scattering and randomly sampled four-phonon processes, after a fit of force constants to given forces (10 atoms, 729 three-phonon q-points): 58 s on 16 vCPUs (AMD EPYC).", "Together these used 94 vCPU-minutes."]}}